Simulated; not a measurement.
{"formula": "Pd2CrO6", "space_group": "P-1", "property": "effective masses", "method": {"name": "r²SCAN+rVV10 without spin–orbit coupling or phonons, as the bare bands' conductivity masses, averaged over each edge's carriers at 300 K", "program": "The DFT code and BoltzTraP2 26.3.1", "known_error": "We have no test on magnets or on bands as narrow as its electrons', whose masses depend strongly on the functional, and whose real carriers often hop as small polarons."}, "notes": ["A carrier's mass is the harmonic mean over directions.", "The distance to the next band is the least at one k-point, among the states within 0.1 eV of the edge.", "A density-of-states mass is that of one band with both spins which would hold as many carriers.", "The moments are held in their order, which a real crystal may have lost at 300 K. Another order, even of nearly the same energy, can halve or double a heavy mass.", "Coordinates of k are in the reciprocal axes of the conventional cell.", "The remaining notes are on the crystal's structure and ground state.", "The crystal's structure is within 0.1 Å of space group C2/m.", "Without a U, the gap in r²SCAN+rVV10 of a compound with moments on an open d shell can be several times too narrow.", "r²SCAN+rVV10 can choose the wrong magnetic order, or give one to a crystal that really has none."], "caution": "Some of these results are doubtful; see the notes after them.", "values": {"electron_mass_mₑ": 4.3, "electron_masses_by_direction_mₑ": {"at 7° from a": 2.3, "at 6° from [011]": 4.8, "at 10° from [1−11]": 22}, "electron_mass_within_layers_mₑ": 3.1, "electron_density_of_states_mass_mₑ": 4.8, "effective_density_of_conduction_states_at_300_K_per_cm3": 2.6e+20, "conduction_bottom_at": "near k = (−0.37, 0.14, 0.55)", "distance_to_the_next_conduction_band_of_its_spin_eV": 1.32, "distance_to_the_conduction_bottom_of_the_other_spin_eV": 1.09, "hole_mass_mₑ": 2.6, "hole_masses_by_direction_mₑ": {"at 9° from the normal to the bc plane": 1.4, "at 19° from [011]": 2.9, "at 14° from [01−1]": 10}, "hole_mass_within_layers_mₑ": 1.9, "hole_density_of_states_mass_mₑ": 4.4, "effective_density_of_valence_states_at_300_K_per_cm3": 2.3e+20, "valence_top_at": "near k = (0.2, −0.47, 0.4)", "distance_to_the_next_valence_band_of_its_spin_eV": 0.0, "distance_to_the_valence_top_of_the_other_spin_eV": 0.14}, "structure": {"cell": {"a": 2.981, "b": 5.527, "c": 6.3, "alpha": 95.58, "beta": 103.65, "gamma": 90.69}, "sites": [["Pd", "2i", 0.3386, 0.669, 0.6703], ["Cr", "1a", 0, 0, 0], ["O", "2i", 0.1475, 0.0892, 0.3124], ["O", "2i", 0.1744, 0.5736, 0.3447], ["O", "2i", 0.5022, 0.778, 0.9926]], "relaxed_in": "r²SCAN+rVV10", "starting_structure": "a calculated one from the Alexandria database"}, "ground_state": {"method": "r²SCAN+rVV10", "program": "dft", "energy_above_hull_meV_per_atom": 127, "magnetic_order": "ferromagnetic", "kind_of_order_is_decided_in_this_method": false}, "notes_on_the_results": {"notes": ["HSE06 puts the conduction bottom at zone-boundary point k = (0.5, 0.5, −0.5), so the electrons' masses may differ from these.", "HSE06 puts the valence top at zone-boundary point k = (0, 0, 0.5), so the holes' masses may differ from these.", "The gap of these bands, 0.17 eV, is well under HSE06's, 1.53, but HSE06 can overstate the gaps of such compounds, so either may be the nearer.", "The real crystal may be a metal, without these band edges.", "The remaining notes are on the crystal's structure and ground state.", "The magnetic order is undecided, since the lowest states are too close to rank with confidence.", "The gap depends on the order: in r²SCAN+rVV10 and on the same k-points, another state, with opposed spins and no net moment, has a gap that is 0.10 eV wider."]}, "run_times": {"this_property": ["r²SCAN+rVV10 single point with band energies, 6 runs (9 atoms, 390 k-points, spin-polarised): from 16 s (bands at 2 k-points) to 25 s (bands at 320 k-points) on 16 vCPUs (AMD EPYC), summing to 2.0 min.", "BoltzTraP2, band interpolation and Boltzmann transport (9 atoms, 5 bands, 803 irreducible k-points): 22 s on 4 vCPUs (Intel Xeon).", "Together these used 34 vCPU-minutes."]}}